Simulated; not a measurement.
{"formula": "SnV6O12", "space_group": "R-3", "property": "Mössbauer parameters", "of": {"nucleus": "119Sn"}, "method": {"name": "r²SCAN", "program": "dft", "known_error": "In our tests its isomer shifts missed 27 measured ones by 0.12 mm/s on average, and its splittings were typically a quarter off, and too large for tin(II)."}, "notes": ["The parameters are for atoms at rest. Velocities are for the γ ray of 23.87 keV. They are calculated without the U, on the structure and in the magnetic order that r²SCAN+U gave. The splitting has the sign of eQVzz, for the excited level's tabulated quadrupole moment Q of −132 mb (Stone, IAEA, INDC(NDS)-0833, 2021).", "The hyperfine field rests on the calculated magnetic order, leaves out its orbital and dipolar parts, and isn't given as a value. At Sb in Pd₂MnSb it was 15% too large (Phys. Rev. C 13, OSTI 7362589).", "The isomer shift is against CaSnO₃ or SnO₂, from the density at the nucleus by a straight line that is fitted to the measured shifts of 27 sites. How well it ranks similar crystals hasn't been tested.", "Spin–orbit coupling is left out, which can move the gradients at and beside Sn. In our tests it moved some heavy elements' by next to nothing, and Bi's in Bi₂Se₃ by over half.", "The gradients are those of the magnetic state, whose order, uneven filling of the orbitals or slight distortion can give a site a gradient or an asymmetry that the structure's symmetry forbids.", "The remaining notes are on the crystal's structure and ground state.", "r²SCAN+U can choose the wrong magnetic order, or give one to a crystal that really has none."], "caution": "The crystal's structure or ground state is in some doubt; see the notes after the results.", "structure": {"cell": {"a": 8.962, "c": 8.237}, "sites": [["Sn", "3a", 0, 0, 0], ["V", "18f", 0.0355, 0.7863, 0.6434], ["O", "18f", 0.0208, 0.8136, 0.8786], ["O", "18f", 0.0293, 0.8186, 0.3866]], "relaxed_in": "r²SCAN+U (U = 1 eV on V)", "starting_structure": "a calculated one from the Alexandria database"}, "values": {"sites": {"Sn": {"isomer_shift_mm_per_s": 0.08, "quadrupole_splitting_mm_per_s": -0.72, "Vzz_1e21_V_per_m2": 8.72, "asymmetry": 0, "Vzz_axis": "along c", "contact_hyperfine_field_T": null}}}, "ground_state": {"method": "r²SCAN+U", "program": "dft", "energy_above_hull_meV_per_atom": 61, "magnetic_order": "ferromagnetic", "kind_of_order_is_decided_in_this_method": false}, "notes_on_the_results": {"notes": ["At Sn the calculation gives a contact hyperfine field of +16.0 T, counted as positive along the crystal's net spin moment.", "By Löwdin's projections, Sn's valence shell holds 0.81 s and 1.51 p electrons, of which the p orbital along the axis of Vzz holds 0.48 electrons, and the two across it 0.52 each on average. These counts move charge from anions to cations, so they compare only between sites with like neighbours, and to about 0.03 electron. In our tests an imbalance of under 0.2 electron followed the gradient poorly. In a few test crystals an s electron was worth about +3.6 mm/s of shift, and a p electron −0.4.", "The remaining notes are on the crystal's structure and ground state.", "The search of magnetic orders also led to another form, with space group R-3 and 10.14 Å³ per atom, which is 5 meV per atom lower.", "The magnetic order is undecided, since the lowest states are too close to rank with confidence.", "The electrons with a U may settle in several states, and this is the lowest that a search found in this cell.", "The crystal comes out as a metal with its U, which suits insulators: a U favours moments, and an order of charges or orbitals that would open a gap can be missed."]}, "run_times": {"this_property": ["r²SCAN single point (19 atoms, 54 k-points, spin-polarised): 22 s on 4 vCPUs (AMD EPYC).", "r²SCAN single point, 2 runs (19 atoms, 540 k-points, spin-polarised): 41 to 46 s each on 16 vCPUs (AMD EPYC).", "r²SCAN single point with electric field gradients, 2 runs (19 atoms, spin-polarised): 44 s (540 k-points) and 75 s (1,152 k-points) on 16 vCPUs (AMD EPYC).", "Together these used 56 vCPU-minutes."]}}